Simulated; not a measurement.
{"formula": "WO(P2O7)", "space_group": "C2/m", "property": "point defect", "of": {"defect": "O vacancy", "site": ["O", "8j", 0.112, 0.2648, 0.1089]}, "method": {"name": "HSE06 supercell at one k-point, with the atoms held where r²SCAN+rVV10 left them after a search in PBEsol, and corrected for its size", "program": "VASP 6.6.1, with our DFT code for the band gap and the permittivities, and pydefect 0.10.1 for the correction", "known_error": "Seven anion vacancies' levels were 0.5 eV from measured ones on average."}, "notes": ["VASP then ran HSE06 on three of the defect's structures and on the perfect cell, with the atoms held. Those are the states that were stable in r²SCAN or might become so, and the hybrid hasn't tested any other charge. The valence-band top is the perfect cell's highest level, moved by r²SCAN's step from its k-point to the true top, and the gap of 3.6 eV is HSE06's by our DFT code. These values leave out spin–orbit coupling, which hardly changes the ground state's gap.", "Only the nearest neighbours are listed, so longer bonds may be left out.", "In such a compound of W, HSE06's gap may be too wide as well as too narrow, and the levels' depths err with it.", "The remaining notes are on the crystal's structure and ground state.", "The gap in r²SCAN+rVV10 is typically 20 to 30% too narrow, by our tests."], "values": {"host_band_gap_eV": 3.59, "stable_charges": [2, 1, 0], "further_charges_may_be_stable": true, "transition_levels": [{"charges": "+2/+1", "above_valence_band_eV": 2.64, "below_conduction_band_eV": 0.96}, {"charges": "+1/0", "above_valence_band_eV": null, "below_conduction_band_eV": null}]}, "structure": {"cell": {"a": 15.392, "b": 5.148, "c": 6.901, "beta": 102.55}, "sites": [["W", "4i", 0.0996, 0, 0.2943], ["P", "4i", 0.3365, 0, 0.9531], ["P", "4i", 0.3406, 0, 0.3866], ["O", "4i", 0.0126, 0, 0.7554], ["O", "4i", 0.2424, 0, 0.3611], ["O", "4i", 0.24, 0, 0.8814], ["O", "4i", 0.3733, 0, 0.1872], ["O", "8j", 0.112, 0.2648, 0.1089], ["O", "8j", 0.1142, 0.2621, 0.5012]], "relaxed_in": "r²SCAN+rVV10", "starting_structure": "a calculated one from the Materials Project"}, "ground_state": {"method": "r²SCAN+rVV10", "program": "our DFT code", "energy_above_hull_meV_per_atom": 0, "magnetic_order": "none"}, "notes_on_the_results": {"notes": ["Charges from +2 to −2 were calculated, in a supercell of 88 atoms whose images lie 9.5 Å apart. There, at one mean-value k-point, away from Γ, VASP relaxed 15 defect structures with PBEsol, and then, with r²SCAN+rVV10, the best at each charge that the defect held. A relaxation stops, often at its first step in the second functional, once it is predicted to gain under 4 meV more in the first or 8 meV in the second, and that gain is counted. One that runs out of steps may have up to 50 meV left. The size correction (after Kumagai and Oba) uses a static permittivity of 4.6 to 14.0 by axis. Of three sites it is on the one that is lowest at a charge of +2, by 1.12 and 3.80 eV in PBEsol. Its other charges were started only there, and on another site its levels may differ. Of the six sites that O has, only three were calculated.", "As the Fermi level rises through the gap, the defect's charge goes from +2 to +1, then 0. (+2/+1) lies 2.64 eV above the valence-band top and 0.96 eV below the conduction-band bottom. (+1/0) isn't settled: at a charge of 0, a further electron may well be held like the one before it, but this method can't show by how much. Whatever that state's energy, the charges +1 and −1 cross 3.54 eV above the valence-band top and 0.06 eV below the conduction-band bottom, so the donor level is at least that deep. It isn't known whether the defect can turn negative.", "Counting from the valence-band top, the study from r²SCAN+rVV10's energies, in the same gap, has (+2/+1) at 2.25 eV; (+1/0) not settled. That study's energy at a charge of +1 isn't plain r²SCAN's, whose self-interaction tends to spread a carrier. The trapped electron's energy is taken from its orbital, as calculated in the same structure without that carrier.", "At a charge of +2, one O atom nearby moves 1.2 Å, to lie between two empty sites, and then has 1 W at 1.68 Å, while one other O atom moves 0.7 Å. At a charge of +1, with one unpaired electron and 82% of the atoms' spin on one W, one O atom nearby moves 1.3 Å, to lie between two empty sites, and then has 1 W at 1.68 Å, while one other O atom moves 0.7 Å.", "With self-interaction taken out, the study in r²SCAN traps an electron 1.35 eV from the conduction-band bottom, at a charge of +1. Methods can differ by half an eV or more on such a carrier, even on one structure."]}, "run_times": {"this_property": ["Our DFT code, r²SCAN single point (22 atoms, 48 k-points): 15 s on 4 vCPUs (AMD EPYC).", "Our DFT code, r²SCAN single point (22 atoms, 144 k-points): 9 s on 16 vCPUs (AMD EPYC).", "Our DFT code, r²SCAN single point with band energies, 2 runs (22 atoms, 48 k-points): 7 s (bands at 38 k-points) and 10 s (bands at 78 k-points) on 16 vCPUs (AMD EPYC).", "Our DFT code, HSE06 single point with band energies (22 atoms, 48 k-points, bands at 2 k-points): 2.2 min on 16 vCPUs (AMD EPYC).", "Our DFT code, r²SCAN single point with band energies (22 atoms, 100 k-points, bands at 4 k-points): 8 s on 16 vCPUs (AMD EPYC).", "Our DFT code, r²SCAN DFPT Γ-point phonons, permittivity and Born charges with their ground state (22 atoms, 72 k-points, further k-points of its own for the field's response): 71 s on 16 vCPUs (AMD EPYC).", "pydefect, finite-size charge corrections, 20 runs: 2 to 8 s each on 4 vCPUs (AMD EPYC), summing to 56 s.", "Its runs, timed or not, include those on the perfect crystal, and the semilocal search for the defect's structures."]}}